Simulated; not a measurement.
{"formula": "NaBr·2H2O", "space_group": "P2_1/c", "property": "point defect", "of": {"defect": "Ni on Na's site"}, "method": {"name": "r²SCAN+rVV10 supercell at one k-point, searched from several starting structures in PBEsol, corrected for its size, and set against HSE06's band edges", "program": "VASP 6.6.1, with our DFT code for the band edges and the permittivity, and pydefect 0.10.1 for the correction", "known_error": "Twenty-nine levels of Ti to Cu, nearly all in tetrahedral semiconductors, were 0.2 eV from measured ones on average, but both in gaps of over 3.5 eV were 0.8 too high; formation energies were 0.5 eV off for Schottky and Frenkel pairs, nearly all in halides, and a like calculation of neutral oxygen vacancies was 0.8 eV off."}, "notes": ["Charges from +3 to −1 were calculated, in a supercell of 96 atoms whose images lie 10.3 Å apart. There, at one mean-value k-point, away from Γ, VASP relaxed 30 defect structures with PBEsol, and then, with r²SCAN+rVV10, the best at each charge that the defect held. A relaxation stops, often at its first step in the second functional, once it is predicted to gain under 4 meV more in the first or 8 meV in the second, and that gain is counted. One that runs out of steps may have up to 50 meV left. The size correction (after Kumagai and Oba) uses a static permittivity of 4.0 to 5.4 by axis.", "The remaining notes are on the crystal's structure and ground state.", "The gap in r²SCAN+rVV10 is typically 20 to 30% too narrow, by our tests."], "caution": "Some of these results are doubtful; see the notes after them.", "structure": {"cell": {"a": 6.553, "b": 10.271, "c": 6.637, "beta": 115.31}, "sites": [["Na", "4e", 0.0099, 0.1674, 0.4533], ["O", "4e", 0.2073, 0.6851, 0.8303], ["O", "4e", 0.2211, 0.0115, 0.7234], ["H", "4e", 0.2183, 0.5969, 0.7807], ["H", "4e", 0.2434, 0.0405, 0.8714], ["H", "4e", 0.3609, 0.7036, 0.9373], ["H", "4e", 0.3707, 0.5135, 0.2392], ["Br", "4e", 0.2948, 0.1195, 0.2182]], "relaxed_in": "r²SCAN+rVV10", "starting_structure": "a calculated one from the Materials Project"}, "values": {"stable_charges": null, "transition_levels": null, "formation_energy_with_fermi_level_at_valence_band_top_eV": null, "formation_energy_with_fermi_level_in_mid_gap_eV": null}, "ground_state": {"method": "r²SCAN+rVV10", "program": "our DFT code", "energy_above_hull_meV_per_atom": 0, "magnetic_order": "none"}, "notes_on_the_results": {"notes": ["The band edges are HSE06's, by our DFT code, 5.7 eV apart. Aligned by the mean electrostatic potential, HSE06's valence-band top lies 0.46 eV below r²SCAN+rVV10's, and its conduction-band bottom 0.32 eV above r²SCAN+rVV10's, whose gap is 4.96 eV with the supercell's settings. Unless it is said below, a deep level stays put while those edges move, so its depth changes by that edge's shift.", "The defect's levels aren't settled, since at a charge of +1 and 0 a run didn't finish or didn't settle, and at a charge of +3 the whole cell rearranged. Started from the same rearrangement, the perfect supercell gains nothing that matters in PBEsol, so the rearrangement is the defect's own, and reaches too far for this cell.", "The study goes on without counting those runs of the defect, so none of the numbers below is settled. As the Fermi level rises through the gap, the defect's charge goes from +1 to 0, then −1. (+1/0) lies 3.75 eV above the valence-band top and 1.99 eV below the conduction-band bottom. (0/−1) lies 5.35 eV above the valence-band top and 0.39 eV below the conduction-band bottom.", "At a charge of +1, with two unpaired electrons and 86% of the atoms' spin on one Ni, it has 4 O at 2.06 to 2.11 Å, 2 Br at 2.56 Å and 4 H at 2.61 Å, where Na had 4 O at 2.35 to 2.42 Å, 4 H at 2.76 to 2.85 Å and 2 Br at 2.93 Å. At a charge of 0, with one unpaired electron and 93% of the atoms' spin on one Ni, it has 3 O at 2.06 to 2.11 Å, 2 Br at 2.53 to 2.93 Å and 2 H at 2.60 Å, where Na had 4 O at 2.35 to 2.42 Å, 4 H at 2.76 to 2.85 Å and 2 Br at 2.93 Å (of which 1 O is now 3.26 Å away and 2 H are now 3.36 to 3.39 Å away), and one O atom has moved 0.8 Å away from the defect's site. At a charge of −1, it has 2 H at 1.98 Å and 2 Br at 2.21 to 2.27 Å, where Na had 4 O at 2.35 to 2.42 Å, 4 H at 2.76 to 2.85 Å and 2 Br at 2.93 Å (of which 4 O are now 3.38 to 4.62 Å away and 4 H are now 3.51 to 4.88 Å away), and lies 2.0 Å off the site.", "Formation energy, not settled: 1.26 eV with the Fermi level in mid-gap (−1.61 eV at the valence-band top and 1.74 eV at the conduction-band bottom), under the conditions of growth that favour the defect most, with chemical potentials, counted from the elements at 0 K, of −0.66 eV for Ni and −2.52 eV for Na, in equilibrium with Br₂ gas at 1000 K and 1 bar, H₂ gas at 1000 K and 1 bar, solid NaBr from the Materials Project, solid H₂O from the Materials Project and solid Ni(OH)₂ from the Materials Project. Where the energy is below zero, the defect would form until it had moved the Fermi level.", "At a charge of 0 the defect can capture a hole from the valence-band top, which frees 3.75 eV. Its luminescence isn't settled, since its levels aren't, so these numbers are only for information. The atoms then move, by 7.1 amu^½ Å in mass-weighted distance, and give 1.48 eV to phonons, so the emission peaks at 2.27 eV. Of that relaxation, 0.39 eV is the correction for the cell's size, mostly for the ions' polarisation beyond it. The motion and its forces are only those within the cell. By the forces that set off that motion, the phonons' mean energy is 63 meV, and so the Huang–Rhys factor is 23. That makes the band 0.72 eV wide at half its height in the cold, and 0.78 eV at 300 K. The two states' parabolas cross 0.87 eV up, which is the classical barrier to capture without light. Any error in HSE06's gap passes into these energies.", "At a charge of +3, +2, +1 and 0 at least one starting structure didn't settle, or rearranged the whole cell, and is left out. Where Ni has a partly filled d or f shell, its levels are less sure, since r²SCAN misplaces such a shell.", "These further numbers aren't settled. Another state at a charge of +3 isn't counted, since the whole cell rearranged. If it is counted, then by r²SCAN+rVV10's own states, at +3, +2, +1, 0 and −1, the uncounted state at a charge of +3 misses being stable by 0.80 eV.", "At a charge of −1 it has moved so far that it is really an interstitial beside a vacancy. Only the nearest neighbours are listed, so longer bonds may be left out."]}, "run_times": {"this_property": ["Our DFT code, r²SCAN single point (32 atoms, 24 k-points): 12 s on 4 vCPUs (AMD EPYC).", "Our DFT code, r²SCAN single point (32 atoms, 96 k-points): 10 s on 16 vCPUs (AMD EPYC).", "Our DFT code, r²SCAN single point with band energies, 3 runs (32 atoms, 24 k-points): from 6 s (bands at 20 k-points) to 9 s (bands at 86 k-points) on 16 vCPUs (AMD EPYC), summing to 23 s.", "Our DFT code, HSE06 single point with band energies (32 atoms, 20 k-points, bands at 2 k-points): 92 s on 16 vCPUs (Intel Xeon).", "Our DFT code, r²SCAN single point with band energies (32 atoms, 48 k-points, bands at 4 k-points): 5 s on 16 vCPUs (AMD EPYC).", "Our DFT code, r²SCAN DFPT Γ-point phonons, permittivity and Born charges with their ground state (32 atoms, 24 k-points, further k-points of its own for the field's response): 45 s on 16 vCPUs (Intel Xeon).", "pydefect, finite-size charge corrections, 32 runs: 2 to 3 s each on 4 vCPUs, summing to 70 s.", "Its runs, timed or not, include those on the perfect crystal, and any on an element, but not those behind its hull of competing phases."]}}